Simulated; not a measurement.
{"formula": "NaCuNpCl6", "space_group": "P-31c", "property": "Mössbauer parameters", "of": {"nucleus": "237Np"}, "method": {"name": "r²SCAN+rVV10", "program": "dft", "known_error": "In our tests its isomer shifts missed 6 measured ones by 6 mm/s on average, of a range of 92."}, "notes": ["The parameters are for atoms at rest. They are calculated with harder PAW data than usual. Velocities are for the γ ray of 59.54 keV. They are calculated without the U, on the structure and in the magnetic order that r²SCAN+U+rVV10 gave. The coupling is eQVzz, for the ground level's tabulated quadrupole moment Q of +3886 mb (Stone, IAEA, INDC(NDS)-0833, 2021).", "The isomer shift is against NpAl₂, from the density at the nucleus by a straight line that is fitted to the measured shifts of 6 sites. So few sites, of which only one is in a metal, make the known error itself unsure. The one of Np(VI) was missed by 16 mm/s when it was left out of the fit. We haven't compared this nucleus's calculated couplings with measured ones.", "Spin–orbit coupling is left out, which can move the gradients at and beside Np. In our tests it moved some heavy elements' by next to nothing, and Bi's in Bi₂Se₃ by over half.", "The gradients are those of the magnetic state, whose order, uneven filling of the orbitals or slight distortion can give a site a gradient or an asymmetry that the structure's symmetry forbids.", "The remaining notes are on the crystal's structure and ground state.", "A partly filled 5f shell has several states in r²SCAN, and a calculation can end in one that is up to 0.1 eV per atom above the lowest, with another gap and another ranking of the magnetic orders.", "The ground state's moments on neptunium are the spins alone, without the orbital moments that spin–orbit coupling brings. The real moments on neptunium, and their order, may be quite different, or they may vanish.", "r²SCAN puts the filled 5f levels of neptunium too high and the empty ones too low, so the real gap may be much wider than r²SCAN's, as it was by 1.5 to 2 eV in our tests of three dioxides.", "r²SCAN+U+rVV10 can choose the wrong magnetic order, or give one to a crystal that really has none."], "caution": "The crystal's structure or ground state is in some doubt; see the notes after the results.", "values": {"sites": {"Np": {"isomer_shift_mm_per_s": -3, "quadrupole_coupling_mm_per_s": null}}}, "structure": {"cell": {"a": 6.452, "c": 12.373}, "sites": [["Na", "2b", 0, 0, 0], ["Cu", "2c", "1/3", "2/3", 0.25], ["Np", "2d", "2/3", "1/3", 0.25], ["Cl", "12i", 0.0091, 0.3531, 0.1295]], "relaxed_in": "r²SCAN+U+rVV10 (U = 3 eV on Cu)", "starting_structure": "a calculated one from the Alexandria database"}, "ground_state": {"method": "r²SCAN+U+rVV10", "program": "dft", "energy_above_hull_meV_per_atom": 16, "magnetic_order": "ferromagnetic", "kind_of_order_is_decided_in_this_method": false}, "notes_on_the_results": {"notes": ["At Np the calculation gives a quadrupole coupling eQVzz of −1.08 mm/s, from Vzz = −0.55 along c and η = 0, with Vzz in 10²¹ V/m².", "No quadrupole coupling is given as a value, since the f shell may be partly filled, and this calculation can't be relied on for which of its orbitals are filled.", "No hyperfine field is given, since at Np it usually comes mostly from the 5f electrons' orbital moment, which needs spin–orbit coupling.", "The remaining notes are on the crystal's structure and ground state.", "The magnetic order is undecided, since the lowest states are too close to rank with confidence."]}, "run_times": {"this_property": ["r²SCAN+rVV10 single point (18 atoms, 32 k-points, spin-polarised): 3.4 min on 4 vCPUs (Intel Xeon).", "r²SCAN+rVV10 single point (18 atoms, 108 k-points, spin-polarised): 60 s on 16 vCPUs (Intel Xeon).", "r²SCAN+rVV10 single point with electric field gradients (18 atoms, 108 k-points, spin-polarised, 800 eV cutoff): 4.0 min on 16 vCPUs (Intel Xeon).", "Together these used 93 vCPU-minutes."]}}